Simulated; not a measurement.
{"property": "adsorption energy", "adsorbate": "HfCl4", "adsorbate_name": "hafnium tetrachloride", "adsorbate_formula": "Cl4Hf", "surface": "a free monolayer of h-BN", "series": ["Adsorption of compounds of Hf on a free monolayer of h-BN, changing the ligands", "Adsorption of the compounds MCl4 on a free monolayer of h-BN, changing the central atom M", "Adsorption of HfCl4 on layered materials, changing the material"], "definition": "The energy of the slab with one adsorbate, less those of the relaxed clean slab and the free adsorbate, so that a negative one means binding. It has no zero-point, thermal or spin–orbit term.", "method": "Plane-wave PAW DFT, with a dipole correction and Gaussian smearing of 0.01 eV, extrapolated to none. r²SCAN+rVV10 relaxed the slabs at a cutoff of 570 eV with the Γ point. rev-vdW-DF2, RPBE-D3, HSE06-D3 and ωB97M-V are self-consistent single points on those structures, at 510 eV (570 for ωB97M-V). D3 is the dftd3 library's, with zero damping for RPBE and Becke–Johnson damping for HSE06. The free adsorbate is in a box, at Γ. The DFT code's cutoffs are the middle of a smooth edge, and its single points have its search for lower electronic states. The slab's runs have no spin, and that with the adsorbate was tested for a magnetic state.", "slab": "The sheet has the bulk crystal's lattice, and one atom is held so that it can't drift. Its cell has 25 B and 25 N, and one adsorbate on one side, which is 0.74 per nm².", "search": "The learned potential PET-MAD with D3 and another learned potential proposed poses from 208 starts and 48 further moves. DFT took a few steps in 10 trials, and went on to relax 4. The search was for the whole molecule, and didn't look for its reactions, whose products may lie much lower. Starts were put in contact, so a barrier may lie between the gas and a structure here.", "known_errors": "Against 9 measured energies of hydrocarbons, N₂ and CO on graphite or graphene, r²SCAN+rVV10 passed our check. It missed them by 0.01 eV on average (3% of their mean), and changes between like cases by 0.02 eV (7%). The other methods' errors in the energies were 6% in rev-vdW-DF2 and 6% in RPBE-D3. None of those adsorbates had Cl or Hf, so this case counts as unchecked. In 76 adsorptions of molecules on silicon and, less often, its oxide and nitride, mostly weak ones, the mean differences from our values corrected to CCSD(T) were 8% (0.05 eV) for r²SCAN+rVV10, 10% for rev-vdW-DF2, 12% for ωB97M-V, 15% for RPBE-D3 and 17% for HSE06-D3. In 70 random cases, two searches that were at least as thorough as this one differed by over 0.05 eV in five (by up to 1.2 eV, or about 50%), and in a sixth only one of them found a minimum with the molecule whole. So a lower structure is missed in a few per cent or more. In 25 cases, 1.3 to 2 times the area moved the energy by 0.02 eV on average (1%), and 0.19 at most. In 27 cases on nine crystalline faces, a slab half as thick again moved it by 0.01 eV on average (1%) and 0.08 at most, but on rutile TiO₂(110) the thickness moved it by up to 0.3 eV (12%).", "adsorption_energy_eV": {"r²SCAN+rVV10": -0.41, "rev-vdW-DF2": -0.38, "RPBE-D3": -0.39, "HSE06-D3": -0.52, "ωB97M-V": -0.48}, "agreement": "The 5 functionals agree on the sign. They span 0.14 eV, or 34% of r²SCAN+rVV10's value.", "in_r²SCAN+rVV10": {"geometry": {"about": "A bond here is a distance within 0.4 Å of the sum of two covalent radii, or 0.3 Å with H.", "binding": "No atom of it is within bonding distance of the surface, and it has no ordinary hydrogen bond.", "pair_that_comes_nearest_to_a_bond_ang": {"adsorbate Cl to surface B": 3.42}, "height_of_its_lowest_Cl_over_the_outermost_B_and_N_ang": 3.33, "its_most_changed_bonds_free_and_adsorbed_ang": {"Hf–Cl": [[2.3, 2.303], [2.3, 2.303], [2.3, 2.303], [2.3, 2.298]]}, "largest_move_in_the_slab_but_for_H_ang": {"N": 0.05}, "shortest_distance_to_its_periodic_images_ang": 8.72}, "parts_of_the_energy_eV": {"straining_the_slab": 0.01, "straining_the_adsorbate": 0.0, "joining_the_two_in_those_shapes": -0.42}, "rVV10's_term_within_the_whole_eV": -0.28, "bader_charges_e": {"net_on_the_adsorbate's_atoms": 0.0}, "dipole_of_the_free_adsorbate_debye": 0.01, "shift_of_the_vacuum_level_on_adsorption_eV": 0.05, "vibrations": {"about": "Harmonic and unscaled. The slab is fixed. Modes against the surface are rough, and those under 100 cm⁻¹ aren't listed.", "free_per_cm": [398, 396, 396, 383, 103, 103, 103, 103, 103], "adsorbed_per_cm": [397, 392, 392, 381, 112, 112, 109, 101, 101], "change_of_zero_point_energy_on_adsorption_eV": 0.01}, "structure": {"about": "In Å, from the slab's nearest atom, with z along the outward normal.", "cell_ang": [[12.503, 0.0, 0.0], [-6.251, 10.828, 0.0], [0.0, 0.0, 21.0]], "adsorbate": ["Hf 1.24 -0.74 4.06", "Cl -0.59 0.45 3.34", "Cl 3.19 0.25 3.34", "Cl 1.24 -0.74 6.36", "Cl 1.13 -2.93 3.35"], "nearest_atoms_of_the_slab": ["B 0.00 0.00 0.00", "B 2.50 0.00 0.00", "B 1.25 -2.17 0.00", "N 3.75 -0.72 -0.01", "N 0.00 -2.89 -0.01", "N 0.00 1.44 -0.01", "N -1.25 -0.72 -0.01", "N 2.50 -2.89 0.00", "N 2.50 1.44 -0.01", "B 0.00 -4.33 0.01", "B -1.25 2.16 0.00", "B 5.00 0.00 0.00", "B -2.50 0.00 0.01", "B 2.50 -4.33 0.01", "B 3.75 2.16 0.01"]}}, "orbital_levels_from_the_vacuum_eV": {"about": "A thin slab's edges differ from a thick crystal's, and may be those of either face. An empty level within 1.2 eV of the vacuum is left out.", "r²SCAN+rVV10": {"clean_slab_over_the_whole_zone": {"highest_filled": -6.03}, "free_adsorbate": {"highest_filled": -8.66, "lowest_empty": -2.77}, "clean_slab_on_the_mesh": {"highest_filled": -6.44}, "with_the_adsorbate_on_the_mesh": {"highest_filled": -6.49, "lowest_empty": -2.81, "shares_of_those_on_the_adsorbate": [0.0, 0.99]}}, "HSE06": {"clean_slab_over_the_whole_zone": {"highest_filled": -6.57}, "free_adsorbate": {"highest_filled": -9.29, "lowest_empty": -2.47}, "clean_slab_on_the_mesh": {"highest_filled": -7.0}, "with_the_adsorbate_on_the_mesh": {"highest_filled": -7.07, "lowest_empty": -2.48, "shares_of_those_on_the_adsorbate": [0.0, 0.99]}}}, "runs_below": "They are those on the slab with its adsorbate, and any that ran out of memory. The references' had like inputs, and are left out with their warnings. The first steps were stopped after six on purpose, which the DFT code can call a failure.", "run_times": ["relaxations with a learned potential, and not DFT (55 atoms): 17 s on one shared H100.", "search for poses with the learned potential PET-MAD-S 1.6.0 and D3 (55 atoms): 825 s on 16 vCPUs (AMD EPYC).", "r²SCAN+rVV10 first steps from several poses in the DFT code, 3 runs (55 atoms): 97 to 265 s each on 8 vCPUs (AMD EPYC).", "r²SCAN+rVV10 relaxation, 3 runs (55 atoms): 20 to 24 s each on 8 vCPUs (AMD EPYC).", "r²SCAN+rVV10 forces at displaced structures, for vibrations, in the DFT code (55 atoms): 435 s on 8 vCPUs (AMD EPYC).", "r²SCAN+rVV10 single point, 2 runs (55 atoms): 80 to 107 s each on 8 vCPUs (AMD EPYC).", "rev-vdW-DF2 and RPBE single points (55 atoms): 18 s on 8 vCPUs (AMD EPYC).", "HSE06 single point (55 atoms): 10 s on one H200.", "ωB97M-V single point (55 atoms): 16 s on one H100."]}